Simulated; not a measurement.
{"step": "BH3* + F* → BH2* + HF*", "covered_by": "F*, 8 in the cell, or 7.8 a nm²", "face": "Ir(111)", "about": "Part of a network of reactions for the thermal atomic layer deposition of Ir on itself. The slab was cut from the crystal at rev-vdW-DF2's lattice (a = 3.859 Å), and is 11.1 Å thick, with its lowest 67% of atoms held. In rev-vdW-DF2's tests of this slab with Cl, CO and an adatom, a finer k-mesh than the energies' moved an energy of adsorption by up to 0.02 eV (1.0%), a wider cell (where the site was the same) by 0.05 eV (2.3%), and more held layers by 0.06 eV (2.9%), where the percentages are of those energies' mean size.", "method": "Plane-wave PAW DFT in our DFT code. rev-vdW-DF2 made the structures and vibrations, from starts that learned potentials proposed, and r²SCAN+rVV10, optB88-vdW and RPBE are single points on those structures. optB88-vdW is close kin to rev-vdW-DF2, so their agreement shows little. RPBE has no dispersion, so it binds large fragments too weakly, to the slab and to each other. A star marks what is adsorbed. Energies are electronic, with no zero-point energy unless they say so. PET-MAD ran with D3 dispersion. The slab is Ir96, with its lowest 64 atoms held, in a cell of 1.03 nm² by 27.5 Å, with a dipole correction. Its k-mesh is 2×2 shifted for structures and 3×3 shifted for energies, which are extrapolated from a Gaussian smearing of 0.2 eV. Each energy had a search for lower electronic states. rev-vdW-DF2's also tested for a magnet, and the other methods have spin only where it found one. In a bond or a structure the slab's atoms are marked (s) and the layer's (l), and z is from the slab's highest atom under the layer alone. Atoms count as bonded within 1.22 times the sum of their covalent radii plus 0.1 Å, and hollows of different stacking aren't told apart. Wavenumbers are with the slab held still, so by the reduced mass the stretch of a bond to one of its atoms is too low, by up to about half where that atom is much the lighter. The layer is held still too, so the stretch of a heavy atom's bond to one of its light atoms can be several times too low. The layer's copies are spectators, and whatever the equation names is added to them. Every structure has that same count, which stay whole on the slab but are arranged anew, and its energy is taken against the layer alone, as its own search arranged it, which needn't be the lowest way. What is added can squeeze the spectators into the rest of a small cell, which can cost more than on a wide face at this coverage. Only a metal atom that is added, bare or in a complex, may bond to spectators, and not if one of its ligands is their like. Any other bond to one counts as another species, and so as another step. Whether such a layer would form, or last at a process's temperature, isn't tested here. Each reactant and product is at its lowest found, in a cell of its own with the whole layer.", "the_layer_alone_in_rev-vdW-DF2": {"copies_by_their_bonds": {"F to 1 Ir": 8}}, "search": "The learned potential PET-MAD began 36 scans and 80 guesses with the bonds half made, tried tops in 96 further arrangements of the spectators, and refined the lowest. DFT tried 1 of its lowest paths, and a lower one may exist. Moves between sites, of the spectators too, are taken to be faster than the step.", "known_errors": ["Against 15 barriers of small molecules on Ru, Rh, Ir and NiAl, derived from measurements (three are those of functionals that match molecular beams, one of them RPBE), the mean absolute error was 0.41 eV (46% of the mean size) in rev-vdW-DF2, 0.50 (55%) in r²SCAN+rVV10, 0.35 (39%) in optB88-vdW and 0.16 (18%) in RPBE. On average rev-vdW-DF2 put the 7 from the gas 0.56 eV (77%) too low, the 5 splittings on the surface 0.29 eV (31%) too low and the 3 recombinations 0.28 eV (22%) too high. In rev-vdW-DF2, 29 differences between them of over 0.2 eV (0.87 on average) were 58% off, and 86% had the right sign. So rev-vdW-DF2 missed our pass mark (0.2 eV and 25%, with differences under 50% off and 85% right in sign). RPBE met it. Trends between faces are barely tested. No measured case had a halogen, a precursor or a large ligand, or was on Mo or a silicide.", "That check is of clean faces. Among spectators only two values were checked, water's binding among O on Ru and CO's barrier to burning among O on Rh (with 0.44 of a layer, against the measured 0.5), and the mean absolute error was 0.18 eV (20% of the mean size) in rev-vdW-DF2, 0.33 (37%) in r²SCAN+rVV10, 0.18 (21%) in optB88-vdW and 0.27 (30%) in RPBE. These are too few for a pass.", "A lower arrangement may exist. A fragment that is no step's reactant has seldom had such a start.", "Of 161 random states and tops on covered faces, a search twice as long from another seed found one lower by over 0.1 eV for 29 (18%), by 1.12 eV at most, and only a higher one for 25. It found one for 1 of the 2 that had none.", "In 14 random cases with no spin in the narrower cells, VASP's r²SCAN+rVV10 gave the saddles' heights over their two ends within 0.008 eV of this program's on average (1.0% of their mean size), and 0.04 eV at worst."], "outcome": "The top is a saddle that was converged on DFT's forces, with a negative curvature along its mode. DFT relaxations from its two sides gave the structures before and after it. Those could stop at 0.05 eV/Å, so either may be a shelf and no true minimum.", "top_above_the_reactants_eV": {"covered": {"rev-vdW-DF2": 0.59, "r²SCAN+rVV10": 0.65, "optB88-vdW": 0.62, "RPBE": 0.63, "range": "0.06 eV, 10% of their mean size (0.06 eV without RPBE)"}, "clean": {"rev-vdW-DF2": 0.49, "r²SCAN+rVV10": 0.54, "optB88-vdW": 0.53, "RPBE": 0.54}}, "rise_of_the_top_from_the_clean_face_eV": {"rev-vdW-DF2": 0.1, "r²SCAN+rVV10": 0.11, "optB88-vdW": 0.08, "RPBE": 0.25, "range": "0.17 eV, 126% of their mean size (0.03 eV without RPBE)", "signs": "agree"}, "rates": {"about": "By transition-state theory, at kT/h over the highest in free energy of the top and the two sides, with no tunnelling, diffusion or count of equivalent paths. Where two fragments meet, a constant is per site, and is to be multiplied by both coverages. The adsorbate's atoms vibrate harmonically on a rigid slab, with imaginary modes and those under 50 cm⁻¹ raised to that, which understates the entropy of what is loosely bound. They leave out the layer's own vibrations and the entropy of its arrangements. The products apart have no energy here, so no rise to them is counted.", "°C": [200, 300, 400], "forward": {"rev-vdW-DF2_zero_point_change_to_the_top_eV": -0.11, "rev-vdW-DF2_prefactor_over_the_top_at_300_°C_per_s": "7.5e+12", "log10_rate_constant_per_s": {"rev-vdW-DF2": [7.7, 8.7, 9.3], "r²SCAN+rVV10": [7.0, 8.1, 8.9], "optB88-vdW": [7.3, 8.3, 9.1], "RPBE": [7.2, 8.3, 9.0], "range": [0.7, 0.6, 0.4], "range_without_RPBE": [0.7, 0.6, 0.4]}}}, "in_rev-vdW-DF2": {"apart": {"BH3*": "B to 3 Ir; H to 1 Ir (×3)", "F*": "F to 1 Ir", "BH2*": "B to 3 Ir; H to 1 Ir (×2)"}, "along_the_path": {"before": {"eV_against_the_top_on_the_structures_mesh": -0.69, "parting_B1–H3_Å": 1.34, "forming_H3–F5_Å": 2.71, "bonded": "B to 3 Ir; H to 1 Ir (×3); F to 1 Ir"}, "top": {"eV_against_the_top_on_the_structures_mesh": 0.0, "parting_B1–H3_Å": 1.98, "forming_H3–F5_Å": 1.33, "bonded": "B to 3 Ir; H to 1 Ir (×3); F to 1 Ir"}, "after": {"eV_against_the_top_on_the_structures_mesh": -0.54, "parting_B1–H3_Å": 3.24, "forming_H3–F5_Å": 0.94, "bonded": "B to 3 Ir; H to 1 Ir (×2)"}}, "at_the_top": {"bonds_to_the_slab_Å": {"B1–Ir(s)": [2.07, 2.1, 2.11], "H2–Ir(s)": [1.84], "H3–Ir(s)": [1.82], "H4–Ir(s)": [1.85], "F5–Ir(s)": [2.1]}, "own_bonds_Å": {"B1–H2": 1.33, "B1–H4": 1.33}, "bader_charge_e": 0.04, "bader_charges_e": {"B1": 0.87, "H2": -0.29, "H3": 0.31, "H4": -0.29, "F5": -0.57}, "work_function_eV": {"the_layer_alone": 7.64, "with_it": 7.5}, "wavenumbers_cm-1": "1021i 139 252 398 426 435 524 558 608 645 756 1021 1097 1800 1846", "to_the_nearest_spectators_Å": ["H4–F(l) 2.93", "H2–F(l) 2.93", "F5–F(l) 3.07"], "structure_Å": "B1 0.00 0.00 1.35; H2 1.09 -0.63 1.80; H3 0.98 1.71 1.58; H4 -1.12 -0.54 1.82; F5 2.24 1.75 2.01; Ir(s) -1.40 -0.83 0.00; Ir(s) 1.37 -0.82 -0.01; Ir(s) 0.01 1.60 0.05; Ir(s) 2.72 1.63 -0.03; F(l) -4.04 -0.82 1.90; F(l) 2.63 -3.11 1.91; F(l) 4.03 -0.74 1.90"}}, "run_times": ["a search for a fragment's layers with the learned potential PET-MAD (118 atoms): 2,085 s on 16 vCPUs (AMD EPYC).", "anneals by molecular dynamics, and relaxations with a learned potential, and not DFT (104 atoms): 139 s on one shared H100.", "relaxations with a learned potential, and not DFT (104 atoms): 1 s on one shared H100.", "rev-vdW-DF2 relaxation of a slab in our DFT code, 4 runs (104 atoms): 63 to 92 s each on 16 vCPUs (AMD EPYC).", "rev-vdW-DF2 single point on a slab in our DFT code, with a search for lower electronic states, 3 runs (104 to 109 atoms): 214 to 652 s each on 16 vCPUs (AMD EPYC, Intel Xeon).", "a search for a fragment's poses with the learned potential PET-MAD (100 atoms): 188 s on 16 vCPUs (AMD EPYC).", "a search for a step's saddles with the learned potential PET-MAD, 2 runs (101 to 109 atoms): 1,668 to 2,604 s each on 16 vCPUs (AMD EPYC, Intel Xeon).", "a search for a fragment's poses among spectators with the learned potential PET-MAD (108 atoms): 260 s on 16 vCPUs (AMD EPYC).", "rev-vdW-DF2 search for a saddle and its ends in our DFT code, with the learned potential PET-MAD choosing the steps (109 atoms): 1,385 s on 16 vCPUs (AMD EPYC).", "r²SCAN+rVV10 single point on a slab in our DFT code, with a search for lower electronic states, 2 runs (104 to 109 atoms): 203 to 677 s each on 16 vCPUs (AMD EPYC, Intel Xeon).", "optB88-vdW single point on a slab in our DFT code, with a search for lower electronic states, 2 runs (104 to 109 atoms): 80 to 267 s each on 16 vCPUs (AMD EPYC, Intel Xeon).", "RPBE single point on a slab in our DFT code, with a search for lower electronic states, 2 runs (104 to 109 atoms): 52 to 117 s each on 16 vCPUs (AMD EPYC, Intel Xeon).", "rev-vdW-DF2 force constants of an adsorbate by finite differences in our DFT code (109 atoms): 784 s on 16 vCPUs (Intel Xeon)."]}